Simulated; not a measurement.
{"material": "amorphous La₀.₇Lu₀.₃O₁.₀₉N₀.₂₇ on 4H-SiC", "family": "amorphous insulators on GaN and silicon carbide", "design": {"channel": "4H-SiC", "host": "La", "guest": "Lu", "share": 0.3, "nitrogen": 0.2}, "what": "one periodic stack of amorphous La₀.₇Lu₀.₃O₁.₀₉N₀.₂₇ and 4H-SiC(0001), with two interfaces", "formula": "La25Lu11C120H24N12O48Si120", "method": "Quenched from the melt with the learned potential PET-MAD, and partly relaxed in r²SCAN with the channel's inner planes held. The barriers use this stack's line-up, HSE06 edges for the channel, and dielectric-dependent PBE0 edges for the vibrating glass. The channel is two mirrored halves, whose backs are capped with hydrogen and face each other across a gap.", "check_against_measurements": {"summary": "Barriers for holes were compared with 18 photoemission values from three groups, mostly of simple oxides on GaN. A change of insulator within one group's values was 0.63 eV off, against 1.03 eV for predicting no change, but among the metal oxides alone it was hardly better than predicting no change. Barriers for electrons failed the same check (1.6 eV off, no better than no change), and oxynitrides, the interface's own dipole and the other properties are unchecked.", "properties": {"barrier for holes": {"bar": "missed, with an error in a change of 0.63 eV, where 0.5 was allowed and predicting no change gives 1.03", "least_change_taken_as_resolved": "0.65 eV"}}, "failed": {"barrier for electrons": "an error in a change of 1.63 eV, against a bar of 0.50 and 1.60 for predicting no change"}}, "known_limit": "Against 12 measured cases on GaN and SiC, ten of this method's conduction edges were within about 0.8 eV, as often high as low. MgO's was about 3 eV too low, and that of an oxide of Al and Ti 1.5 eV too high. So a change in the barrier for electrons between insulators was no better than predicting none.", "caveats": ["By our own rule, a cell is partly crystallised if its cations' strongest Bragg peak is over half a perfect crystal's. Glassy ones have 0.15 to 0.4 of it, and some lie between.", "The hybrid's gaps of these glasses can miss those of real films by about 2 eV either way. Silica's is 9.9 eV against a measured 8.9 (Afanas'ev and Stesmans, 2000), and MgO's barriers on GaN are 2.3 eV for holes and 0.1 for electrons, against a measured 1.2 and 2.8 (Supardan and colleagues, 2019)."], "caution": "Some of these results are doubtful; see the notes after them.", "quench_ps": 13.8, "partly_crystallised": false, "strongest_bragg_peak_of_the_cations": 0.301, "barriers_ev": {"electrons": 0.885, "holes": -0.522}, "r2scan_gap_at_one_k_point_ev": 0.307, "largest_force_left_ev_angstrom": 0.202, "structure_from_learned_potential": {"lattice_angstrom": [[9.228, 5.328, 0.0], [-9.228, 5.328, 0.0], [0.0, 0.0, 46.817]], "sites_fractional": [["Si", 0.0039, 0.5095, 0.5881], ["Si", 0.1673, 0.8437, 0.5837], ["Si", 0.9973, 0.0021, 0.5834], ["Si", 0.1676, 0.3392, 0.5878], ["Si", 0.3379, 0.6726, 0.5851], ["Si", 0.3341, 0.1693, 0.5816], ["Si", 0.4982, 0.5014, 0.5862], ["Si", 0.6691, 0.834, 0.5857], ["Si", 0.4993, 0.0032, 0.5872], ["Si", 0.6627, 0.3329, 0.5845], ["Si", 0.8286, 0.6637, 0.5862], ["Si", 0.8352, 0.1748, 0.5891], ["C", 0.17, 0.6746, 0.5723], ["C", 0.3351, 0.004, 0.5705], ["C", 0.1658, 0.1706, 0.5724], ["C", 0.3332, 0.5022, 0.5723], ["C", 0.5034, 0.8377, 0.5721], ["C", 0.4989, 0.3376, 0.571], ["C", 0.6649, 0.6657, 0.5719], ["C", 0.8328, 0.0057, 0.5725], ["C", 0.6668, 0.1682, 0.5724], ["C", 0.8328, 0.5009, 0.5723], ["C", 0.9948, 0.8328, 0.5716], ["C", 0.0022, 0.3391, 0.5736], ["Si", 0.167, 0.6675, 0.532], ["Si", 0.3344, 0.0006, 0.5309], ["Si", 0.1661, 0.1674, 0.5314], ["Si", 0.333, 0.5003, 0.532], ["Si", 0.5008, 0.8344, 0.532], ["Si", 0.4998, 0.334, 0.531], ["Si", 0.666, 0.6661, 0.5318], ["Si", 0.8331, 0.0015, 0.532], ["Si", 0.6673, 0.1666, 0.5323], ["Si", 0.8336, 0.5, 0.5321], ["Si", 0.9983, 0.8327, 0.5313], ["Si", 0.0, 0.3345, 0.5329], ["C", 0.1667, 0.5, 0.5182], ["C", 0.3333, 0.8333, 0.5182], ["C", 0.1667, 1.0, 0.5182], ["C", 0.3333, 0.3333, 0.5182], ["C", 0.5, 0.6667, 0.5182], ["C", 0.5, 0.1667, 0.5182], ["C", 0.6667, 0.5, 0.5182], ["C", 0.8333, 0.8333, 0.5182], ["C", 0.6667, 1.0, 0.5182], ["C", 0.8333, 0.3333, 0.5182], ["C", 0.0, 0.6667, 0.5182], ["C", 0.0, 0.1667, 0.5182], ["Si", 0.1667, 0.5, 0.4778], ["Si", 0.3333, 0.8333, 0.4778], ["Si", 0.1667, 1.0, 0.4778], ["Si", 0.3333, 0.3333, 0.4778], ["Si", 0.5, 0.6667, 0.4778], ["Si", 0.5, 0.1667, 0.4778], ["Si", 0.6667, 0.5, 0.4778], ["Si", 0.8333, 0.8333, 0.4778], ["Si", 0.6667, 1.0, 0.4778], ["Si", 0.8333, 0.3333, 0.4778], ["Si", 0.0, 0.6667, 0.4778], ["Si", 0.0, 0.1667, 0.4778], ["C", 0.1667, 0.6667, 0.4643], ["C", 0.3333, 0.0, 0.4643], ["C", 0.1667, 0.1667, 0.4643], ["C", 0.3333, 0.5, 0.4643], ["C", 0.5, 0.8333, 0.4643], ["C", 0.5, 0.3333, 0.4643], ["C", 0.6667, 0.6667, 0.4643], ["C", 0.8333, 0.0, 0.4643], ["C", 0.6667, 0.1667, 0.4643], ["C", 0.8333, 0.5, 0.4643], ["C", 0.0, 0.8333, 0.4643], ["C", 0.0, 0.3333, 0.4643], ["Si", 0.1667, 0.6667, 0.424], ["Si", 0.3333, 0.0, 0.424], ["Si", 0.1667, 0.1667, 0.424], ["Si", 0.3333, 0.5, 0.424], ["Si", 0.5, 0.8333, 0.424], ["Si", 0.5, 0.3333, 0.424], ["Si", 0.6667, 0.6667, 0.424], ["Si", 0.8333, 0.0, 0.424], ["Si", 0.6667, 0.1667, 0.424], ["Si", 0.8333, 0.5, 0.424], ["Si", 0.0, 0.8333, 0.424], ["Si", 0.0, 0.3333, 0.424], ["C", 1.0, 0.5, 0.4107], ["C", 0.1667, 0.8333, 0.4107], ["C", 0.0, 0.0, 0.4107], ["C", 0.1667, 0.3333, 0.4107], ["C", 0.3333, 0.6667, 0.4107], ["C", 0.3333, 0.1667, 0.4107], ["C", 0.5, 0.5, 0.4107], ["C", 0.6667, 0.8333, 0.4107], ["C", 0.5, 1.0, 0.4107], ["C", 0.6667, 0.3333, 0.4107], ["C", 0.8333, 0.6667, 0.4107], ["C", 0.8333, 0.1667, 0.4107], ["Si", 1.0, 0.5, 0.3702], ["Si", 0.1667, 0.8333, 0.3702], ["Si", 0.0, 0.0, 0.3702], ["Si", 0.1667, 0.3333, 0.3702], ["Si", 0.3333, 0.6667, 0.3702], ["Si", 0.3333, 0.1667, 0.3702], ["Si", 0.5, 0.5, 0.3702], ["Si", 0.6667, 0.8333, 0.3702], ["Si", 0.5, 1.0, 0.3702], ["Si", 0.6667, 0.3333, 0.3702], ["Si", 0.8333, 0.6667, 0.3702], ["Si", 0.8333, 0.1667, 0.3702], ["C", 0.1667, 0.6667, 0.3568], ["C", 0.3333, 0.0, 0.3568], ["C", 0.1667, 0.1667, 0.3568], ["C", 0.3333, 0.5, 0.3568], ["C", 0.5, 0.8333, 0.3568], ["C", 0.5, 0.3333, 0.3568], ["C", 0.6667, 0.6667, 0.3568], ["C", 0.8333, 0.0, 0.3568], ["C", 0.6667, 0.1667, 0.3568], ["C", 0.8333, 0.5, 0.3568], ["C", 0.0, 0.8333, 0.3568], ["C", 0.0, 0.3333, 0.3568], ["H", 0.1667, 0.6667, 0.3339], ["H", 0.3333, 0.0, 0.3339], ["H", 0.1667, 0.1667, 0.3339], ["H", 0.3333, 0.5, 0.3339], ["H", 0.5, 0.8333, 0.3339], ["H", 0.5, 0.3333, 0.3339], ["H", 0.6667, 0.6667, 0.3339], ["H", 0.8333, 0.0, 0.3339], ["H", 0.6667, 0.1667, 0.3339], ["H", 0.8333, 0.5, 0.3339], ["H", 0.0, 0.8333, 0.3339], ["H", 0.0, 0.3333, 0.3339], ["Si", 0.9998, 0.5024, 0.0078], ["Si", 0.1636, 0.8367, 0.9989], ["Si", 0.0028, 0.0044, 0.9989], ["Si", 0.1709, 0.3384, 0.9972], ["Si", 0.3341, 0.6699, 0.9995], ["Si", 0.3352, 0.1684, 0.0034], ["Si", 0.5023, 0.505, 0.9986], ["Si", 0.6721, 0.8396, 0.0018], ["Si", 0.501, 0.0047, 0.9996], ["Si", 0.669, 0.3334, 0.9977], ["Si", 0.8352, 0.6729, 0.9983], ["Si", 0.8304, 0.1662, 0.9972], ["C", 0.1675, 0.6704, 0.0133], ["C", 0.3325, 0.9994, 0.0139], ["C", 0.1679, 0.1719, 0.0132], ["C", 0.3342, 0.503, 0.0126], ["C", 0.5002, 0.8363, 0.0134], ["C", 0.5047, 0.3382, 0.0125], ["C", 0.668, 0.6689, 0.0136], ["C", 0.8381, 0.007, 0.0135], ["C", 0.6684, 0.1695, 0.0129], ["C", 0.8324, 0.5025, 0.0129], ["C", 0.0003, 0.8371, 0.0132], ["C", 0.0004, 0.3339, 0.0117], ["Si", 0.1675, 0.668, 0.0544], ["Si", 0.333, 0.0001, 0.054], ["Si", 0.1671, 0.1676, 0.0537], ["Si", 0.3339, 0.5004, 0.0532], ["Si", 0.5001, 0.8338, 0.0537], ["Si", 0.5007, 0.334, 0.0535], ["Si", 0.6669, 0.667, 0.0536], ["Si", 0.8343, 0.0015, 0.0536], ["Si", 0.667, 0.1669, 0.0533], ["Si", 0.8321, 0.5003, 0.0541], ["Si", 0.9997, 0.8344, 0.0534], ["Si", 1.0, 0.3322, 0.0537], ["C", 0.1667, 0.5, 0.0671], ["C", 0.3333, 0.8333, 0.0671], ["C", 0.1667, 1.0, 0.0671], ["C", 0.3333, 0.3333, 0.0671], ["C", 0.5, 0.6667, 0.0671], ["C", 0.5, 0.1667, 0.0671], ["C", 0.6667, 0.5, 0.0671], ["C", 0.8333, 0.8333, 0.0671], ["C", 0.6667, 1.0, 0.0671], ["C", 0.8333, 0.3333, 0.0671], ["C", 0.0, 0.6667, 0.0671], ["C", 0.0, 0.1667, 0.0671], ["Si", 0.1667, 0.5, 0.1076], ["Si", 0.3333, 0.8333, 0.1076], ["Si", 0.1667, 1.0, 0.1076], ["Si", 0.3333, 0.3333, 0.1076], ["Si", 0.5, 0.6667, 0.1076], ["Si", 0.5, 0.1667, 0.1076], ["Si", 0.6667, 0.5, 0.1076], ["Si", 0.8333, 0.8333, 0.1076], ["Si", 0.6667, 1.0, 0.1076], ["Si", 0.8333, 0.3333, 0.1076], ["Si", 0.0, 0.6667, 0.1076], ["Si", 0.0, 0.1667, 0.1076], ["C", 0.1667, 0.6667, 0.121], ["C", 0.3333, 0.0, 0.121], ["C", 0.1667, 0.1667, 0.121], ["C", 0.3333, 0.5, 0.121], ["C", 0.5, 0.8333, 0.121], ["C", 0.5, 0.3333, 0.121], ["C", 0.6667, 0.6667, 0.121], ["C", 0.8333, 0.0, 0.121], ["C", 0.6667, 0.1667, 0.121], ["C", 0.8333, 0.5, 0.121], ["C", 0.0, 0.8333, 0.121], ["C", 0.0, 0.3333, 0.121], ["Si", 0.1667, 0.6667, 0.1614], ["Si", 0.3333, 0.0, 0.1614], ["Si", 0.1667, 0.1667, 0.1614], ["Si", 0.3333, 0.5, 0.1614], ["Si", 0.5, 0.8333, 0.1614], ["Si", 0.5, 0.3333, 0.1614], ["Si", 0.6667, 0.6667, 0.1614], ["Si", 0.8333, 0.0, 0.1614], ["Si", 0.6667, 0.1667, 0.1614], ["Si", 0.8333, 0.5, 0.1614], ["Si", 0.0, 0.8333, 0.1614], ["Si", 0.0, 0.3333, 0.1614], ["C", 1.0, 0.5, 0.1747], ["C", 0.1667, 0.8333, 0.1747], ["C", 0.0, 0.0, 0.1747], ["C", 0.1667, 0.3333, 0.1747], ["C", 0.3333, 0.6667, 0.1747], ["C", 0.3333, 0.1667, 0.1747], ["C", 0.5, 0.5, 0.1747], ["C", 0.6667, 0.8333, 0.1747], ["C", 0.5, 1.0, 0.1747], ["C", 0.6667, 0.3333, 0.1747], ["C", 0.8333, 0.6667, 0.1747], ["C", 0.8333, 0.1667, 0.1747], ["Si", 1.0, 0.5, 0.2151], ["Si", 0.1667, 0.8333, 0.2151], ["Si", 0.0, 0.0, 0.2151], ["Si", 0.1667, 0.3333, 0.2151], ["Si", 0.3333, 0.6667, 0.2151], ["Si", 0.3333, 0.1667, 0.2151], ["Si", 0.5, 0.5, 0.2151], ["Si", 0.6667, 0.8333, 0.2151], ["Si", 0.5, 1.0, 0.2151], ["Si", 0.6667, 0.3333, 0.2151], ["Si", 0.8333, 0.6667, 0.2151], ["Si", 0.8333, 0.1667, 0.2151], ["C", 0.1667, 0.6667, 0.2286], ["C", 0.3333, 0.0, 0.2286], ["C", 0.1667, 0.1667, 0.2286], ["C", 0.3333, 0.5, 0.2286], ["C", 0.5, 0.8333, 0.2286], ["C", 0.5, 0.3333, 0.2286], ["C", 0.6667, 0.6667, 0.2286], ["C", 0.8333, 0.0, 0.2286], ["C", 0.6667, 0.1667, 0.2286], ["C", 0.8333, 0.5, 0.2286], ["C", 0.0, 0.8333, 0.2286], ["C", 0.0, 0.3333, 0.2286], ["H", 0.1667, 0.6667, 0.2514], ["H", 0.3333, 0.0, 0.2514], ["H", 0.1667, 0.1667, 0.2514], ["H", 0.3333, 0.5, 0.2514], ["H", 0.5, 0.8333, 0.2514], ["H", 0.5, 0.3333, 0.2514], ["H", 0.6667, 0.6667, 0.2514], ["H", 0.8333, 0.0, 0.2514], ["H", 0.6667, 0.1667, 0.2514], ["H", 0.8333, 0.5, 0.2514], ["H", 0.0, 0.8333, 0.2514], ["H", 0.0, 0.3333, 0.2514], ["La", 0.0774, 0.5671, 0.8369], ["O", 0.7915, 0.1241, 0.7946], ["La", 0.0181, 0.2045, 0.8639], ["N", 0.7815, 0.7475, 0.8008], ["O", 0.1683, 0.8719, 0.6178], ["O", 0.8346, 0.4844, 0.8251], ["La", 0.0384, 0.5871, 0.712], ["O", 0.8525, 0.1945, 0.9015], ["O", 0.5214, 0.1122, 0.8518], ["N", 0.3554, 0.7081, 0.8347], ["O", 0.1945, 0.1937, 0.8344], ["O", 0.6366, 0.37, 0.6728], ["O", 0.6846, 0.8514, 0.9674], ["O", 0.6698, 0.7199, 0.9109], ["O", 0.3028, 0.0095, 0.9137], ["La", 0.6524, 0.9774, 0.6504], ["Lu", 0.4014, 0.2229, 0.7694], ["N", 0.5512, 0.3857, 0.8006], ["O", 0.2217, 0.6917, 0.9041], ["O", 0.6413, 0.3297, 0.6189], ["Lu", 0.2328, 0.8336, 0.7656], ["O", 0.5039, 0.5131, 0.9638], ["O", 0.1808, 0.3405, 0.6224], ["O", 0.0162, 0.0163, 0.9644], ["O", 0.6464, 0.6766, 0.7417], ["Lu", 0.3619, 0.9151, 0.8304], ["O", 0.4259, 0.0341, 0.7909], ["La", 0.4161, 0.6672, 0.8772], ["O", 0.1419, 0.7796, 0.8067], ["N", 0.2596, 0.6813, 0.7391], ["La", 0.4001, 0.8211, 0.7029], ["N", 0.1524, 0.8356, 0.6796], ["Lu", 0.1922, 0.7157, 0.6431], ["O", 0.2725, 0.3295, 0.7649], ["O", 0.8361, 0.6693, 0.9644], ["N", 0.909, 0.5481, 0.9027], ["La", 0.756, 0.5612, 0.7672], ["Lu", 0.5256, 0.7057, 0.942], ["Lu", 0.8232, 0.37, 0.6456], ["O", 0.4984, 0.5214, 0.8539], ["N", 0.0819, 0.0948, 0.9006], ["Lu", 0.7153, 0.5944, 0.8364], ["O", 0.8215, 0.6613, 0.6213], ["O", 0.2266, 0.5977, 0.6762], ["O", 0.6817, 0.8298, 0.62], ["O", 0.9347, 0.0253, 0.754], ["O", 0.5412, 0.3548, 0.7367], ["O", 0.83, 0.7031, 0.6844], ["La", 0.0429, 0.4581, 0.9186], ["O", 0.5266, 0.0683, 0.6817], ["N", 0.0103, 0.5306, 0.6239], ["La", 0.9937, 0.276, 0.7691], ["O", 0.1724, 0.3356, 0.9628], ["Lu", 0.7209, 0.8077, 0.7048], ["La", 0.0338, 0.2482, 0.6665], ["N", 0.8363, 0.1828, 0.6257], ["La", 0.0554, 0.8079, 0.8952], ["La", 0.4355, 0.1576, 0.6501], ["O", 0.0164, 0.7508, 0.7462], ["La", 0.6279, 0.1566, 0.9246], ["Lu", 0.6603, 0.5654, 0.6557], ["La", 0.8498, 0.998, 0.9283], ["La", 0.7017, 0.5232, 0.9262], ["La", 0.4129, 0.4767, 0.7233], ["O", 0.8622, 0.399, 0.7505], ["La", 0.3575, 0.1742, 0.871], ["O", 0.3312, 0.6773, 0.9647], ["N", 0.4873, 0.0043, 0.6231], ["La", 0.0678, 0.9577, 0.7221], ["O", 0.532, 0.8869, 0.9168], ["O", 0.6368, 0.9385, 0.7226], ["O", 0.2061, 0.9312, 0.8555], ["O", 0.5019, 0.2928, 0.9111], ["O", 0.3448, 0.674, 0.6199], ["N", 0.8949, 0.3365, 0.6874], ["La", 0.6815, 0.2489, 0.7145], ["Lu", 0.3274, 0.8518, 0.9359], ["La", 0.0246, 0.9076, 0.8193], ["O", 0.1517, 0.4392, 0.8746], ["La", 0.6668, 0.2446, 0.8142], ["Lu", 0.3485, 0.5246, 0.6515], ["La", 0.7058, 0.8917, 0.7736], ["O", 0.4954, 0.0133, 0.9653], ["O", 0.495, 0.4952, 0.6213], ["O", 0.9175, 0.0017, 0.6812], ["O", 0.6761, 0.335, 0.9633], ["O", 0.2756, 0.0288, 0.7434], ["O", 0.0875, 0.3914, 0.8114], ["La", 0.9881, 0.8635, 0.6504], ["O", 0.9043, 0.7727, 0.8565], ["N", 0.5376, 0.662, 0.6798], ["La", 0.3401, 0.4366, 0.8148], ["O", 0.8256, 0.1643, 0.9626], ["La", 0.2484, 0.176, 0.9388], ["O", 0.279, 0.3448, 0.6831], ["O", 0.1655, 0.8342, 0.9648]]}, "structure_after_r2scan": {"lattice_angstrom": [[9.228, 5.328, 0.0], [-9.228, 5.328, 0.0], [0.0, 0.0, 46.817]], "sites_fractional": [["Si", 0.999, 0.5032, 0.5888], ["Si", 0.1668, 0.8376, 0.5843], ["Si", 0.9949, 0.9972, 0.5777], ["Si", 0.166, 0.3368, 0.5878], ["Si", 0.3361, 0.6685, 0.5862], ["Si", 0.3348, 0.1659, 0.5772], ["Si", 0.4966, 0.5, 0.5861], ["Si", 0.6671, 0.8286, 0.5853], ["Si", 0.502, 0.0014, 0.5885], ["Si", 0.6655, 0.3338, 0.5856], ["Si", 0.8239, 0.6577, 0.5857], ["Si", 0.8348, 0.1696, 0.5891], ["C", 0.1678, 0.6697, 0.5729], ["C", 0.335, 0.0002, 0.5711], ["C", 0.1656, 0.1667, 0.5727], ["C", 0.3313, 0.4993, 0.5724], ["C", 0.5018, 0.8346, 0.5727], ["C", 0.4986, 0.3346, 0.5715], ["C", 0.6629, 0.6622, 0.5712], ["C", 0.8314, 0.0017, 0.5719], ["C", 0.6672, 0.1673, 0.5731], ["C", 0.8324, 0.4987, 0.5718], ["C", 0.9946, 0.8294, 0.5718], ["C", 0.0007, 0.3349, 0.5737], ["Si", 0.1667, 0.6664, 0.5324], ["Si", 0.335, 0.9996, 0.5307], ["Si", 0.1662, 0.1674, 0.5302], ["Si", 0.3327, 0.5008, 0.5322], ["Si", 0.5004, 0.8335, 0.5324], ["Si", 0.5009, 0.3341, 0.5308], ["Si", 0.6649, 0.6651, 0.5316], ["Si", 0.8321, 0.0004, 0.5312], ["Si", 0.6677, 0.1669, 0.5328], ["Si", 0.8335, 0.499, 0.5321], ["Si", 0.9979, 0.8312, 0.5308], ["Si", 0.9999, 0.3348, 0.5331], ["C", 0.1667, 0.5, 0.5182], ["C", 0.3333, 0.8333, 0.5182], ["C", 0.1667, 1.0, 0.5182], ["C", 0.3333, 0.3333, 0.5182], ["C", 0.5, 0.6667, 0.5182], ["C", 0.5, 0.1667, 0.5182], ["C", 0.6667, 0.5, 0.5182], ["C", 0.8333, 0.8333, 0.5182], ["C", 0.6667, 1.0, 0.5182], ["C", 0.8333, 0.3333, 0.5182], ["C", 0.0, 0.6667, 0.5182], ["C", 0.0, 0.1667, 0.5182], ["Si", 0.1667, 0.5, 0.4778], ["Si", 0.3333, 0.8333, 0.4778], ["Si", 0.1667, 1.0, 0.4778], ["Si", 0.3333, 0.3333, 0.4778], ["Si", 0.5, 0.6667, 0.4778], ["Si", 0.5, 0.1667, 0.4778], ["Si", 0.6667, 0.5, 0.4778], ["Si", 0.8333, 0.8333, 0.4778], ["Si", 0.6667, 1.0, 0.4778], ["Si", 0.8333, 0.3333, 0.4778], ["Si", 0.0, 0.6667, 0.4778], ["Si", 0.0, 0.1667, 0.4778], ["C", 0.1667, 0.6667, 0.4643], ["C", 0.3333, 0.0, 0.4643], ["C", 0.1667, 0.1667, 0.4643], ["C", 0.3333, 0.5, 0.4643], ["C", 0.5, 0.8333, 0.4643], ["C", 0.5, 0.3333, 0.4643], ["C", 0.6667, 0.6667, 0.4643], ["C", 0.8333, 0.0, 0.4643], ["C", 0.6667, 0.1667, 0.4643], ["C", 0.8333, 0.5, 0.4643], ["C", 0.0, 0.8333, 0.4643], ["C", 0.0, 0.3333, 0.4643], ["Si", 0.1667, 0.6667, 0.424], ["Si", 0.3333, 0.0, 0.424], ["Si", 0.1667, 0.1667, 0.424], ["Si", 0.3333, 0.5, 0.424], ["Si", 0.5, 0.8333, 0.424], ["Si", 0.5, 0.3333, 0.424], ["Si", 0.6667, 0.6667, 0.424], ["Si", 0.8333, 0.0, 0.424], ["Si", 0.6667, 0.1667, 0.424], ["Si", 0.8333, 0.5, 0.424], ["Si", 0.0, 0.8333, 0.424], ["Si", 0.0, 0.3333, 0.424], ["C", 1.0, 0.5, 0.4107], ["C", 0.1667, 0.8333, 0.4107], ["C", 0.0, 0.0, 0.4107], ["C", 0.1667, 0.3333, 0.4107], ["C", 0.3333, 0.6667, 0.4107], ["C", 0.3333, 0.1667, 0.4107], ["C", 0.5, 0.5, 0.4107], ["C", 0.6667, 0.8333, 0.4107], ["C", 0.5, 1.0, 0.4107], ["C", 0.6667, 0.3333, 0.4107], ["C", 0.8333, 0.6667, 0.4107], ["C", 0.8333, 0.1667, 0.4107], ["Si", 1.0, 0.5, 0.3702], ["Si", 0.1667, 0.8333, 0.3702], ["Si", 0.0, 0.0, 0.3702], ["Si", 0.1667, 0.3333, 0.3702], ["Si", 0.3333, 0.6667, 0.3702], ["Si", 0.3333, 0.1667, 0.3702], ["Si", 0.5, 0.5, 0.3702], ["Si", 0.6667, 0.8333, 0.3702], ["Si", 0.5, 1.0, 0.3702], ["Si", 0.6667, 0.3333, 0.3702], ["Si", 0.8333, 0.6667, 0.3702], ["Si", 0.8333, 0.1667, 0.3702], ["C", 0.1667, 0.6667, 0.3568], ["C", 0.3333, 0.0, 0.3568], ["C", 0.1667, 0.1667, 0.3568], ["C", 0.3333, 0.5, 0.3568], ["C", 0.5, 0.8333, 0.3568], ["C", 0.5, 0.3333, 0.3568], ["C", 0.6667, 0.6667, 0.3568], ["C", 0.8333, 0.0, 0.3568], ["C", 0.6667, 0.1667, 0.3568], ["C", 0.8333, 0.5, 0.3568], ["C", 0.0, 0.8333, 0.3568], ["C", 0.0, 0.3333, 0.3568], ["H", 0.1667, 0.6667, 0.3339], ["H", 0.3333, 0.0, 0.3339], ["H", 0.1667, 0.1667, 0.3339], ["H", 0.3333, 0.5, 0.3339], ["H", 0.5, 0.8333, 0.3339], ["H", 0.5, 0.3333, 0.3339], ["H", 0.6667, 0.6667, 0.3339], ["H", 0.8333, 0.0, 0.3339], ["H", 0.6667, 0.1667, 0.3339], ["H", 0.8333, 0.5, 0.3339], ["H", 0.0, 0.8333, 0.3339], ["H", 0.0, 0.3333, 0.3339], ["Si", 0.9991, 0.4999, 0.0069], ["Si", 0.1629, 0.8352, 0.9987], ["Si", 0.9984, 0.9977, 0.9993], ["Si", 0.1707, 0.3358, 0.9966], ["Si", 0.3344, 0.6659, 1.0], ["Si", 0.3348, 0.1669, 0.0074], ["Si", 0.5013, 0.5017, 0.999], ["Si", 0.6703, 0.8353, 0.0017], ["Si", 0.5014, 0.0018, 0.9994], ["Si", 0.6683, 0.3287, 0.9982], ["Si", 0.834, 0.6687, 0.998], ["Si", 0.83, 0.1633, 0.9967], ["C", 0.167, 0.6686, 0.013], ["C", 0.3325, 0.9984, 0.0138], ["C", 0.1666, 0.1679, 0.0129], ["C", 0.3335, 0.4992, 0.013], ["C", 0.4998, 0.8342, 0.0135], ["C", 0.5034, 0.3348, 0.0128], ["C", 0.6674, 0.6657, 0.0137], ["C", 0.8363, 0.0034, 0.0135], ["C", 0.6679, 0.1658, 0.0131], ["C", 0.8316, 0.4992, 0.013], ["C", 0.999, 0.833, 0.0133], ["C", 0.0004, 0.3318, 0.0114], ["Si", 0.1668, 0.6674, 0.0541], ["Si", 0.333, 0.9993, 0.0543], ["Si", 0.1663, 0.167, 0.0539], ["Si", 0.3336, 0.4999, 0.0531], ["Si", 0.5005, 0.8335, 0.0535], ["Si", 0.5011, 0.3339, 0.054], ["Si", 0.6669, 0.6668, 0.0534], ["Si", 0.8336, 0.0006, 0.0534], ["Si", 0.6672, 0.1659, 0.053], ["Si", 0.8325, 0.4997, 0.0539], ["Si", 0.999, 0.833, 0.0532], ["Si", 0.9999, 0.3324, 0.0534], ["C", 0.1667, 0.5, 0.0671], ["C", 0.3333, 0.8333, 0.0671], ["C", 0.1667, 1.0, 0.0671], ["C", 0.3333, 0.3333, 0.0671], ["C", 0.5, 0.6667, 0.0671], ["C", 0.5, 0.1667, 0.0671], ["C", 0.6667, 0.5, 0.0671], ["C", 0.8333, 0.8333, 0.0671], ["C", 0.6667, 1.0, 0.0671], ["C", 0.8333, 0.3333, 0.0671], ["C", 0.0, 0.6667, 0.0671], ["C", 0.0, 0.1667, 0.0671], ["Si", 0.1667, 0.5, 0.1076], ["Si", 0.3333, 0.8333, 0.1076], ["Si", 0.1667, 1.0, 0.1076], ["Si", 0.3333, 0.3333, 0.1076], ["Si", 0.5, 0.6667, 0.1076], ["Si", 0.5, 0.1667, 0.1076], ["Si", 0.6667, 0.5, 0.1076], ["Si", 0.8333, 0.8333, 0.1076], ["Si", 0.6667, 1.0, 0.1076], ["Si", 0.8333, 0.3333, 0.1076], ["Si", 0.0, 0.6667, 0.1076], ["Si", 0.0, 0.1667, 0.1076], ["C", 0.1667, 0.6667, 0.121], ["C", 0.3333, 0.0, 0.121], ["C", 0.1667, 0.1667, 0.121], ["C", 0.3333, 0.5, 0.121], ["C", 0.5, 0.8333, 0.121], ["C", 0.5, 0.3333, 0.121], ["C", 0.6667, 0.6667, 0.121], ["C", 0.8333, 0.0, 0.121], ["C", 0.6667, 0.1667, 0.121], ["C", 0.8333, 0.5, 0.121], ["C", 0.0, 0.8333, 0.121], ["C", 0.0, 0.3333, 0.121], ["Si", 0.1667, 0.6667, 0.1614], ["Si", 0.3333, 0.0, 0.1614], ["Si", 0.1667, 0.1667, 0.1614], ["Si", 0.3333, 0.5, 0.1614], ["Si", 0.5, 0.8333, 0.1614], ["Si", 0.5, 0.3333, 0.1614], ["Si", 0.6667, 0.6667, 0.1614], ["Si", 0.8333, 0.0, 0.1614], ["Si", 0.6667, 0.1667, 0.1614], ["Si", 0.8333, 0.5, 0.1614], ["Si", 0.0, 0.8333, 0.1614], ["Si", 0.0, 0.3333, 0.1614], ["C", 1.0, 0.5, 0.1747], ["C", 0.1667, 0.8333, 0.1747], ["C", 0.0, 0.0, 0.1747], ["C", 0.1667, 0.3333, 0.1747], ["C", 0.3333, 0.6667, 0.1747], ["C", 0.3333, 0.1667, 0.1747], ["C", 0.5, 0.5, 0.1747], ["C", 0.6667, 0.8333, 0.1747], ["C", 0.5, 1.0, 0.1747], ["C", 0.6667, 0.3333, 0.1747], ["C", 0.8333, 0.6667, 0.1747], ["C", 0.8333, 0.1667, 0.1747], ["Si", 1.0, 0.5, 0.2151], ["Si", 0.1667, 0.8333, 0.2151], ["Si", 0.0, 0.0, 0.2151], ["Si", 0.1667, 0.3333, 0.2151], ["Si", 0.3333, 0.6667, 0.2151], ["Si", 0.3333, 0.1667, 0.2151], ["Si", 0.5, 0.5, 0.2151], ["Si", 0.6667, 0.8333, 0.2151], ["Si", 0.5, 1.0, 0.2151], ["Si", 0.6667, 0.3333, 0.2151], ["Si", 0.8333, 0.6667, 0.2151], ["Si", 0.8333, 0.1667, 0.2151], ["C", 0.1667, 0.6667, 0.2286], ["C", 0.3333, 0.0, 0.2286], ["C", 0.1667, 0.1667, 0.2286], ["C", 0.3333, 0.5, 0.2286], ["C", 0.5, 0.8333, 0.2286], ["C", 0.5, 0.3333, 0.2286], ["C", 0.6667, 0.6667, 0.2286], ["C", 0.8333, 0.0, 0.2286], ["C", 0.6667, 0.1667, 0.2286], ["C", 0.8333, 0.5, 0.2286], ["C", 0.0, 0.8333, 0.2286], ["C", 0.0, 0.3333, 0.2286], ["H", 0.1667, 0.6667, 0.2514], ["H", 0.3333, 0.0, 0.2514], ["H", 0.1667, 0.1667, 0.2514], ["H", 0.3333, 0.5, 0.2514], ["H", 0.5, 0.8333, 0.2514], ["H", 0.5, 0.3333, 0.2514], ["H", 0.6667, 0.6667, 0.2514], ["H", 0.8333, 0.0, 0.2514], ["H", 0.6667, 0.1667, 0.2514], ["H", 0.8333, 0.5, 0.2514], ["H", 0.0, 0.8333, 0.2514], ["H", 0.0, 0.3333, 0.2514], ["La", 0.07, 0.5211, 0.8382], ["O", 0.7953, 0.0617, 0.7997], ["La", 0.0156, 0.1698, 0.8621], ["N", 0.7677, 0.6852, 0.8026], ["O", 0.1678, 0.8642, 0.6181], ["O", 0.8294, 0.4273, 0.8256], ["La", 0.0369, 0.5189, 0.7176], ["O", 0.8527, 0.1609, 0.9001], ["O", 0.5174, 0.0636, 0.8532], ["N", 0.3525, 0.6583, 0.8357], ["O", 0.1879, 0.1454, 0.8337], ["O", 0.6221, 0.3255, 0.6754], ["O", 0.679, 0.8405, 0.9674], ["O", 0.6711, 0.7024, 0.9114], ["O", 0.2995, 0.9805, 0.9123], ["La", 0.6514, 0.9562, 0.6515], ["Lu", 0.3957, 0.1669, 0.7722], ["N", 0.5443, 0.3306, 0.8033], ["O", 0.2167, 0.6573, 0.9059], ["O", 0.6512, 0.3438, 0.6198], ["Lu", 0.2343, 0.7819, 0.7677], ["O", 0.503, 0.5014, 0.9645], ["O", 0.1782, 0.324, 0.622], ["O", 0.0089, 0.0051, 0.965], ["O", 0.6459, 0.6207, 0.7415], ["Lu", 0.3562, 0.8651, 0.8322], ["O", 0.4267, 0.9814, 0.7925], ["La", 0.4077, 0.617, 0.8775], ["O", 0.1366, 0.7309, 0.808], ["N", 0.2624, 0.6283, 0.7418], ["La", 0.4041, 0.7737, 0.7062], ["N", 0.1693, 0.861, 0.6771], ["Lu", 0.1815, 0.6974, 0.6447], ["O", 0.2699, 0.2765, 0.7645], ["O", 0.835, 0.6626, 0.9642], ["N", 0.8965, 0.4974, 0.9077], ["La", 0.7511, 0.507, 0.7697], ["Lu", 0.5234, 0.689, 0.9419], ["Lu", 0.8151, 0.3382, 0.6466], ["O", 0.4851, 0.4634, 0.8559], ["N", 0.0799, 0.0611, 0.902], ["Lu", 0.7016, 0.5293, 0.8378], ["O", 0.8149, 0.6535, 0.6201], ["O", 0.2172, 0.5751, 0.6767], ["O", 0.6886, 0.8269, 0.619], ["O", 0.9279, 0.966, 0.7557], ["O", 0.5421, 0.296, 0.7398], ["O", 0.8302, 0.669, 0.6815], ["La", 0.0412, 0.4123, 0.9208], ["O", 0.5154, 0.0171, 0.685], ["N", 0.9978, 0.5144, 0.6247], ["La", 0.9929, 0.2095, 0.7724], ["O", 0.1703, 0.3276, 0.9625], ["Lu", 0.7202, 0.7648, 0.7056], ["La", 0.0294, 0.2127, 0.6663], ["N", 0.8357, 0.1634, 0.6254], ["La", 0.0478, 0.7583, 0.8967], ["La", 0.398, 0.0953, 0.6583], ["O", 0.0167, 0.6932, 0.7465], ["La", 0.6339, 0.1436, 0.9236], ["Lu", 0.6541, 0.5203, 0.6541], ["La", 0.8427, 0.9698, 0.9272], ["La", 0.6933, 0.4978, 0.9269], ["La", 0.4202, 0.4207, 0.7236], ["O", 0.8672, 0.3356, 0.7518], ["La", 0.3568, 0.1378, 0.8699], ["O", 0.3314, 0.667, 0.9654], ["N", 0.4894, 0.0003, 0.6242], ["La", 0.0689, 0.9038, 0.7231], ["O", 0.5353, 0.8739, 0.9183], ["O", 0.6348, 0.891, 0.7259], ["O", 0.1984, 0.8846, 0.8564], ["O", 0.5034, 0.2644, 0.9106], ["O", 0.3385, 0.6637, 0.6211], ["N", 0.8886, 0.2911, 0.6872], ["La", 0.6785, 0.1971, 0.7167], ["Lu", 0.3299, 0.8315, 0.9357], ["La", 0.0137, 0.8538, 0.8218], ["O", 0.1521, 0.3996, 0.876], ["La", 0.6651, 0.1851, 0.8156], ["Lu", 0.345, 0.5033, 0.6526], ["La", 0.6974, 0.8331, 0.7758], ["O", 0.4899, 0.007, 0.9653], ["O", 0.4927, 0.4911, 0.6207], ["O", 0.8928, 0.9671, 0.6799], ["O", 0.6697, 0.3255, 0.9641], ["O", 0.2761, 0.973, 0.7444], ["O", 0.0819, 0.3381, 0.8146], ["La", 0.9747, 0.8448, 0.65], ["O", 0.8959, 0.7049, 0.8581], ["N", 0.5331, 0.6268, 0.6808], ["La", 0.3402, 0.3939, 0.8149], ["O", 0.8274, 0.1613, 0.9622], ["La", 0.2339, 0.1241, 0.9386], ["O", 0.2794, 0.3124, 0.6812], ["O", 0.1738, 0.8463, 0.9646]]}, "definitions": "The barrier for holes is the channel's valence edge less the insulator's, and that for electrons is the insulator's conduction edge less the channel's. By our own rule, the glass's valence edge passes over one filled level for every 20 anions, which in oxides usually puts it 0.2 to 0.7 eV under the highest, and with nitrogen can put it further. Its conduction edge passes over up to as many empty levels that are spread over fewer than ten atoms.", "notes_on_the_results": {"caveats": ["Half or more of this design's stacks partly crystallised, so its mean barriers aren't those of a wholly amorphous insulator."]}, "run_times": ["r²SCAN and HSE06 on the channel's crystal (8 atoms): 8 s on 16 vCPUs (Intel Xeon).", "melt, quench and vibrations of the glass with PET-MAD, 6 runs (95 atoms): 1,279 to 1,989 s each on 4 vCPUs (AMD EPYC).", "r²SCAN relaxation of the glass in the DFT code, 6 runs (95 atoms): 435 to 1,860 s each on 16 vCPUs (Intel Xeon).", "levels of the glass in the DFT code, once with HSE06 and twice with dielectric-dependent PBE0, 6 runs (95 atoms): 845 to 1,136 s each on 16 vCPUs (Intel Xeon).", "melt and quench of the insulator on the channel with PET-MAD, 10 runs (264 atoms): 1,135 to 1,459 s each on 16 vCPUs (AMD EPYC).", "r²SCAN relaxation of the stack in the DFT code, 10 runs (360 atoms): 376 to 1,543 s each on 16 vCPUs (Intel Xeon)."]}